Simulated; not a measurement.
{"formula": "Y2Ag3Si", "space_group": "Fmmm", "property": "relaxed structure and formation energy", "method": {"name": "r²SCAN", "program": "dft", "known_error": "On alloys and other crystals with few anions or none in our tests, it missed measured formation enthalpies by 0.05 eV per atom and volumes by 1.5% on average. Its competing phases and elements may have used any of our builds. Put on one zero, their energies agreed within 0.13 meV per atom in nine of ten, but about one magnetic run in fifty ended in another state."}, "notes": ["The hull is built from a list of measured and predicted phases of these elements, in the same method. Most of those were relaxed by a learned potential and then loosely by DFT, which in a few left the potential's cell as it was.", "In our tests the cohesive energies of 22 transition metals missed by 0.4 eV per atom on average, and a compound carries its elements' errors in proportion.", "The states at the Fermi level are averaged over about 0.1 eV.", "A label such as Y1 counts that element's sites, in the structure's order.", "The formation energy is relative to hcp Y (ferromagnetic in r²SCAN, unlike the real metal; the moments lower that metal by about 40 meV per Y atom), fcc Ag and diamond Si.", "Our list of phases has no other structure of this formula, so none was compared."], "values": {"formation_energy_eV_per_atom": -0.391, "energy_above_hull_meV_per_atom": 87, "cohesive_energy_eV_per_atom": 3.98, "band_gap_eV": 0.0, "states_at_fermi_level_per_eV_per_atom": 0.57, "unenhanced_sommerfeld_coefficient_mJ_per_K2_per_mol_of_atoms": 1.35, "density_g_per_cm3": 6.86, "volume_Å3_per_atom": 21.36, "magnetic_order": "none", "dimensions_of_bonding": 3, "is_polar": false, "nearest_neighbours_Å": {"Ag–Si": 2.52, "Y–Ag": 3.14}, "neighbours": {"Y1": "8 Ag (4 at 3.14 and 4 at 3.15 Å), 4 Si at 3.19 Å and 2 Y at 3.58 Å", "Y2": "10 Ag (4 at 3.17, 4 at 3.22 and 2 at 3.23 Å), 2 Si at 3.19 Å and 2 Y at 3.48 and 3.69 Å", "Ag1": "1 Si at 2.56 Å, 2 Ag at 2.72 Å and 6 Y (4 at 3.14 and 2 at 3.23 Å)", "Ag2": "1 Si at 2.52 Å, 2 Ag at 2.70 and 2.72 Å and 6 Y (2 at 3.15, 2 at 3.17 and 2 at 3.22 Å)", "Si": "3 Ag (2 at 2.52 and 1 at 2.56 Å) and 6 Y at 3.19 Å"}, "lowest_mixture_of_other_formulas": [{"formula": "YAg2", "space_group": "I4/mmm", "share_of_atoms": 0.5, "formation_energy_eV_per_atom": -0.315, "structure_is_from": "the Materials Project"}, {"formula": "YAgSi", "space_group": "P-62m", "share_of_atoms": 0.5, "formation_energy_eV_per_atom": -0.641, "structure_is_from": "the Materials Project"}], "energy_above_that_mixture_meV_per_atom": 87}, "structure": {"cell": {"a": 7.168, "b": 9.083, "c": 15.75}, "sites": [["Y", "8f", 0.25, 0.25, 0.25], ["Y", "8g", 0.2425, 0, 0], ["Ag", "8i", 0, 0, 0.1727], ["Ag", "16m", 0, 0.2413, 0.4142], ["Si", "8i", 0, 0, 0.3351]], "relaxed_in": "r²SCAN", "before_relaxation": {"source": "a guess, made by putting other elements into a known structure and scaling its cell", "space_group": "Fmmm", "cell": {"a": 8.025, "b": 8.635, "c": 14.881}, "sites": [["Y", "8f", 0.25, 0.25, 0.25], ["Y", "8g", 0.2386, 0, 0], ["Ag", "8i", 0, 0, 0.1711], ["Ag", "16m", 0, 0.2433, 0.415], ["Si", "8i", 0, 0, 0.3353]]}}, "notes_on_the_results": {"notes": ["DFT reaches this structure both by itself and after a learned potential has taken the relaxation's first steps. No distortion of lower symmetry was looked for, except any that an order of spins or orbitals brings, so the crystal may be unstable against one.", "No lower state came from starting with parallel or opposed spins."]}, "run_times": {"relaxation_and_ground_state": ["The learned potential PET-MAD, first guess at the structure, which DFT may not use (12 atoms): 9 s on 4 vCPUs (AMD EPYC).", "r²SCAN single point, 7 runs (12 atoms): from 11 s (144 k-points, light settings) to 24 s (144 k-points, spin-polarised, light settings) on 4 vCPUs (AMD EPYC), summing to 2.3 min.", "r²SCAN single point, 5 runs: from 11 s (12 atoms, 384 k-points) to 29 s (24 atoms, 72 k-points, spin-polarised, light settings) on 16 vCPUs, summing to 88 s.", "r²SCAN relaxation, 2 runs (12 atoms): 11 s (189 k-points, 5 steps) and 11 s (75 k-points, 6 steps) on 16 vCPUs (AMD EPYC).", "r²SCAN relaxation (12 atoms, 63 k-points, 3 steps): 15 s on 4 vCPUs (AMD EPYC).", "r²SCAN single point with band energies (12 atoms, 189 k-points, bands at 193 k-points): 19 s on 16 vCPUs (AMD EPYC).", "Together these used 45 vCPU-minutes."]}}